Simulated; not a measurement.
{"formula": "PrHo3S6", "space_group": "P2_1/m", "property": "point defect", "of": {"defect": "Mg on Ho's site", "site": ["Ho", "2e", 0.1615, 0.25, 0.5871]}, "method": {"name": "HSE06 supercell at one k-point, with the atoms held where r²SCAN left them after a search in PBEsol, and corrected for its size", "program": "VASP 6.6.1, with our DFT code for the band gap and the permittivities, and pydefect 0.10.1 for the correction"}, "notes": ["VASP then ran HSE06 on three of the defect's structures and on the perfect cell, with the atoms held. Those are the states that were stable in r²SCAN or might become so, and the hybrid hasn't tested any other charge. The valence-band top is the perfect cell's highest level, moved by r²SCAN's step from its k-point to the true top, and the gap of 1.8 eV is HSE06's by our DFT code. The 4f electrons of Pr and Ho are held in the core, so any band edge, level or trapping that they would bring is left out.", "This Mg has no valence electron left to give once the defect's charge is −1, so at +1 the further holes are on the host's atoms. Only the nearest neighbours are listed, so longer bonds may be left out.", "The remaining notes are on the crystal's structure and ground state.", "Pr and Ho are calculated as trivalent, with their 4f electrons held in the core, so those moments and levels are left out. Their PAW files are pslibrary's, regenerated with an added f projector that was set by agreement with VASP.", "The gap in r²SCAN is typically 20 to 30% too narrow, by our tests."], "structure": {"cell": {"a": 11.043, "b": 3.979, "c": 11.321, "beta": 108.8}, "sites": [["Pr", "2e", 0.0497, 0.25, 0.1954], ["Ho", "2e", 0.1615, 0.25, 0.5871], ["Ho", "2e", 0.4421, 0.25, 0.3328], ["Ho", "2e", 0.6797, 0.25, 0.0019], ["S", "2e", 0.1195, 0.25, 0.9635], ["S", "2e", 0.3943, 0.25, 0.558], ["S", "2e", 0.4778, 0.25, 0.1115], ["S", "2e", 0.7332, 0.25, 0.7715], ["S", "2e", 0.8024, 0.25, 0.2514], ["S", "2e", 0.918, 0.25, 0.5928]], "relaxed_in": "r²SCAN", "starting_structure": "a calculated one from the Materials Project"}, "values": {"host_band_gap_eV": 1.79, "stable_charges": [1, -1], "transition_levels": [{"charges": "+1/-1", "above_valence_band_eV": 0.29, "below_conduction_band_eV": 1.5}]}, "ground_state": {"method": "r²SCAN", "program": "our DFT code", "energy_above_hull_meV_per_atom": 0, "magnetic_order_without_4f_moments": "none"}, "notes_on_the_results": {"notes": ["Charges from +1 to −1 were calculated, in a supercell of 60 atoms whose images lie 11.0 Å apart. There, at one mean-value k-point, away from Γ, VASP relaxed eleven defect structures with PBEsol, and then, with r²SCAN, the best at each charge that the defect held. A relaxation stops, often at its first step in the second functional, once it is predicted to gain under 4 meV more in the first or 8 meV in the second, and that gain is counted. One that runs out of steps may have up to 50 meV left. The size correction (after Kumagai and Oba) uses a static permittivity of 14.3 to 17.0 by axis. Of three sites it is on the one that is lowest at a charge of −1, by 0.05 and 0.49 eV in PBEsol. Its other charges were started only there, and on another site its levels may differ.", "As the Fermi level rises through the gap, the defect's charge goes from +1 to −1. (+1/−1) lies 0.29 eV above the valence-band top and 1.50 eV below the conduction-band bottom. It takes more than one electron at once (negative U), and there the charge 0 lies 0.25 eV higher by a hydrogen-like estimate.", "Counting from the valence-band top, the study from r²SCAN's energies, in the same gap, has (+1/−1) at 0.18 eV.", "At a charge of −1, it has 6 S at 2.55 to 2.83 Å, where Ho had 6 S at 2.64 to 2.78 Å. At a charge of +1, it has 5 S at 2.40 to 2.71 Å, where Ho had 6 S at 2.64 to 2.78 Å (of which 1 S is now 3.15 Å away), and lies 0.5 Å off the site, and 2 S atoms have moved 0.7 to 0.9 Å off their sites, and two S have formed a bond of 2.14 Å."], "on_the_method": {"known_error": "Only two deep acceptors' levels were checked, which were 0.06 and 0.13 eV deeper than measured."}}, "run_times": {"this_property": ["Our DFT code, r²SCAN single point (20 atoms, 20 k-points): 22 s on 4 vCPUs (Intel Xeon).", "Our DFT code, HSE06 single point (20 atoms, 36 k-points): 8.8 min on 32 vCPUs (Intel Xeon).", "Our DFT code, r²SCAN single point with band energies (20 atoms, 48 k-points, bands at 4 k-points): 11 s on 16 vCPUs (Intel Xeon).", "Our DFT code, r²SCAN DFPT Γ-point phonons, permittivity and Born charges with their ground state (20 atoms, 48 k-points, 336-point k-mesh for the field's response in a reduced basis): 14 min on 16 vCPUs (AMD EPYC).", "pydefect, finite-size charge corrections, 19 runs: 2 to 4 s each on 4 vCPUs (AMD EPYC), summing to 47 s.", "Its runs, timed or not, include those on the perfect crystal, and the semilocal search for the defect's structures."]}}